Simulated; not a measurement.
{"formula": "MgPt12B4", "space_group": "Im-3", "property": "orbital make-up of the electronic states", "method": {"name": "r²SCAN, with Löwdin's projections of the states", "program": "our DFT code", "known_error": "In our tests on 61 crystals, our DFT code and VASP agreed within 0.05 eV on a centre and 1 point on a share nine times in ten, but another choice of orbitals often changes a share by 10 to 60% of itself, and typically moves a centre by 0.1 eV, or by 0.3 for an early metal's d and 0.7 for a metal's p."}, "notes": ["Our DFT code projects the states on free atoms' orbitals, made orthogonal by Löwdin's method, and our own script averages over energy, so counts and shares are approximate.", "A shell's centre is the mean energy of the middle 80% of its filled states, over all its element's atoms, and its marks are the means around their 10% and 90% points. Its count includes its share of the bonds, so a formally empty shell has one too.", "Energies are from the Fermi level, and states are counted down to −12 eV, or −17 for B 2p. A shell may have gaps between its marks, so its centre is a mean and needn't be a level. Weight in a distant band can pull a mark far out, and the centre too.", "Densities of states are of both spins, and are converged to about 5%, except beside narrow peaks and in dips. Those at the Fermi level are averaged over about 0.1 eV, so beside a steep edge they take in its tail.", "The rest of the states lies in shells that aren't named, such as most elements' outer s, or in no orbital, as between the atoms. Most metals' empty p shells aren't projected on, so their neighbours' counts and shares take in part of that weight.", "These states are calculated without spin–orbit coupling, which would split Pt 5d."], "structure": {"cell": {"a": 7.823}, "sites": [["Mg", "2a", 0, 0, 0], ["Pt", "24g", 0, 0.1745, 0.3194], ["B", "8c", 0.25, 0.25, 0.25]], "relaxed_in": "r²SCAN", "starting_structure": "a calculated one from the Alexandria database"}, "values": {"filled_shells": {"Pt 5d": {"electrons_per_atom": 9.0, "centre_eV": -3.21, "lower_mark_eV": -6.0, "upper_mark_eV": -0.9}, "B 2p": {"electrons_per_atom": 2.6, "centre_eV": -5.56, "lower_mark_eV": -7.4, "upper_mark_eV": -1.9}}, "states_at_the_fermi_level_per_eV_per_atom": 0.42, "mean_states_per_eV_per_atom_in_ranges_from_the_fermi_level": {"−1.5 to 0 eV": 1.05, "−0.3 to 0 eV": 0.73, "0 to 0.3 eV": 0.28, "0 to 1.5 eV": 0.25}, "shares_at_the_fermi_level_percent": {"Pt 5d": 74, "B 2p": 8, "the rest": 18}, "states_at_the_fermi_level_per_eV_per_atom_of_its_element": {"Pt 5d": 0.45, "B 2p": 0.14}}, "ground_state": {"method": "r²SCAN", "program": "our DFT code", "energy_above_hull_meV_per_atom": 83, "magnetic_order": "none"}, "notes_on_the_results": {"notes": ["Within 1.5 eV of the Fermi level the density of states, per eV and atom and averaged over about 0.1 eV, is highest (1.80) at −1.00 eV. It stays above half of that from −2.43 to −0.83 eV, which reaches beyond those 1.5 eV. Within 1.5 eV of the Fermi level it is lowest (0.22) at +0.30 eV.", "The remaining notes are on the crystal's structure and ground state.", "Spin–orbit coupling takes the ground state's density of states at the Fermi level from 0.42 to 0.54 per eV per atom."]}, "run_times": {"this_property": ["Our DFT code, r²SCAN single point with density of states (17 atoms, 7×7×7 k-mesh, 12×12×12 k-mesh for the density of states): 27 s on 16 vCPUs (Intel Xeon)."]}}